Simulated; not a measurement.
{"formula": "VS2", "space_group": "P-3m1", "property": "vacancy", "of": {"defect": "V vacancy", "charge": 0}, "method": {"name": "r²SCAN+rVV10 supercell, relaxed in a fixed cell", "program": "dft", "known_error": "In 25 pure metals the vacancy's energy was 0.3 eV from the measured one on average and up to 1.1 eV off; no alloy or metallic compound was checked, and of magnetic compounds only two oxides, whose O vacancies were 0.3 and 0.9 eV too high."}, "notes": ["It is in a ferromagnetic supercell of 54 atoms that repeats every 9.8 Å.", "In the compound the chemical potential of V is at most its element's, and wherever it is lower, the vacancy costs less by as much.", "The remaining notes are on the crystal's structure and ground state.", "A real form can lie above another if it is made at high pressure or temperature. DFT can also misrank two forms, as r²SCAN puts rutile above anatase, and hcp Co above bcc.", "r²SCAN+rVV10 can give a metal moments that are too large, or that the real one lacks, and can choose the wrong order."], "caution": "The crystal's structure or ground state is in some doubt; see the notes after the results.", "structure": {"cell": {"a": 3.257, "c": 5.747}, "sites": [["V", "1a", 0, 0, 0], ["S", "2d", "1/3", "2/3", 0.2472]], "relaxed_in": "r²SCAN+rVV10", "starting_structure": "a calculated one from the Materials Project"}, "values": {"formation_energy_with_its_atom_put_in_its_element_eV": 4.53, "the_same_with_no_atom_moved_eV": 5.64, "element_as": "bcc V (space group Im-3m)", "change_of_net_moment_muB": -2.8}, "ground_state": {"method": "r²SCAN+rVV10", "program": "dft", "energy_above_hull_meV_per_atom": 27, "magnetic_order": "ferromagnetic", "kind_of_order_is_decided_in_this_method": false}, "notes_on_the_results": {"notes": ["Relaxing moves the nearest atoms: 6 S by between 0.53 Å inwards and 0.21 Å outwards. The only distance that shortens by 0.4 Å or more, to under 3.6 Å, is S–S, from 3.41 to 2.07 Å.", "The vacancy is set against the supercell relaxed without it, which lies 0.19 eV under the undistorted crystal. A learned potential (PET-OMat) gave DFT its first guess. It also pushed the atoms around this vacancy to look for other minima, and the lowest that it reached in that way led DFT to the form that counts. Such a search can miss a still lower one. Also relaxed: the same site from its first guess, 0.62 eV higher (its largest move is V's 0.20 Å). That comparison is only on the relaxation's coarser k-points.", "The remaining notes are on the crystal's structure and ground state.", "Another structure of this formula, one from the Materials Project in space group P6_3/mmc, lies 13 meV per atom below the crystal.", "The magnetic order is undecided, since the lowest states are too close to rank with confidence.", "The V ions lie on a symmetry axis and, by a rough count from the net moment, may have their d level partly filled, and no run started from a Jahn–Teller distortion that alternates from ion to ion. So r²SCAN+rVV10 could have missed a gap that needs such a distortion, or an order of the orbitals or charges.", "The ground state's bands, in r²SCAN+rVV10, touch or overlap only slightly, and that functional can close a real gap."]}, "run_times": {"this_property": ["The learned potential PET-OMat, relaxations of a supercell with a vacancy (53 atoms, 1 defect position): 32 s on 16 vCPUs (AMD EPYC).", "r²SCAN+rVV10 relaxation in a fixed cell, 3 runs (18 k-points, spin-polarised): from 42 s (53 atoms, 6 steps) to 2.2 min (54 atoms, 8 steps) on 16 vCPUs (AMD EPYC), summing to 4.8 min.", "r²SCAN+rVV10 single point, 4 runs (spin-polarised): from 26 s (3 atoms, 2,592 k-points) to 5.5 min (54 atoms, 144 k-points) on 16 vCPUs (AMD EPYC), summing to 11 min.", "r²SCAN+rVV10 single point (3 atoms, 324 k-points, spin-polarised): 13 s on 4 vCPUs (AMD EPYC).", "Together these used 4.3 vCPU-hours.", "Its runs, timed or not, include those on the perfect crystal, but not any shared ones behind its element's energy."]}}